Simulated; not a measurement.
{"formula": "CoNiZnGe", "space_group": "F-43m", "property": "relaxed structure and formation energy", "method": {"name": "r²SCAN", "program": "dft", "known_error": "On magnetic metals in our tests, it missed measured formation enthalpies by 0.08 eV per atom and volumes by 2% on average. Its competing phases and elements may have used any of our builds. Put on one zero, their energies agreed within 0.13 meV per atom in nine of ten, but about one magnetic run in fifty ended in another state."}, "notes": ["A learned potential took the relaxation's first steps, and DFT finished it. No distortion of lower symmetry was looked for, except any that an order of spins or orbitals brings, so the crystal may be unstable against one.", "The hull is built from a list of measured and predicted phases of these elements, in the same method. Most of those were relaxed by a learned potential and then loosely by DFT, which in a few left the potential's cell as it was.", "In our tests the cohesive energies of 22 transition metals missed by 0.4 eV per atom on average, and a compound carries its elements' errors in proportion.", "The states at the Fermi level are averaged over about 0.1 eV.", "Our list of phases has no other structure of this formula, so none was compared.", "r²SCAN puts the magnetic metals Cr, Fe and Co too low in energy beside many of their compounds, so one that has been made can seem unstable, most of all where that element is among its competing phases. In our tests, the formation energies of CoSb, Co₂P, Zr₂Co, HfCo₂, FeGe, FeSi and Cr₃Si lay about 0.1 to 0.2 eV per atom above measured ones, but those of Pt's alloys with Cr or Fe (CrPt₃, FePt, FePt₃ and Fe₃Pt) lay about as far below.", "r²SCAN can give a metal moments that are too large, or that the real one lacks, and can choose the wrong order."], "structure": {"cell": {"a": 5.742}, "sites": [["Co", "4a", 0, 0, 0], ["Ni", "4b", 0.5, 0.5, 0.5], ["Zn", "4c", 0.25, 0.25, 0.25], ["Ge", "4d", 0.75, 0.75, 0.75]], "relaxed_in": "r²SCAN", "before_relaxation": {"source": "a calculated one from the Alexandria database", "space_group": "F-43m", "cell": {"a": 5.784}, "sites": [["Co", "4a", 0, 0, 0], ["Ni", "4b", 0.5, 0.5, 0.5], ["Zn", "4c", 0.25, 0.25, 0.25], ["Ge", "4d", 0.75, 0.75, 0.75]]}}, "values": {"formation_energy_eV_per_atom": -0.128, "energy_above_hull_meV_per_atom": 51, "cohesive_energy_eV_per_atom": 3.81, "band_gap_eV": 0.0, "states_at_fermi_level_per_eV_per_atom": 0.26, "unenhanced_sommerfeld_coefficient_mJ_per_K2_per_mol_of_atoms": 0.61, "density_g_per_cm3": 8.97, "volume_Å3_per_atom": 11.83, "magnetic_order": "ferromagnetic", "kind_of_order_is_decided_in_this_method": true, "net_moment_μB_per_formula_unit": 1.43, "dimensions_of_bonding": 3, "is_polar": false, "nearest_neighbours_Å": {"Co–Ge": 2.49, "Co–Zn": 2.49, "Ni–Zn": 2.49}, "neighbours": {"Co": "4 Zn at 2.49 Å, 4 Ge at 2.49 Å and 6 Ni at 2.87 Å", "Ni": "4 Zn at 2.49 Å, 4 Ge at 2.49 Å and 6 Co at 2.87 Å", "Zn": "4 Ni at 2.49 Å, 4 Co at 2.49 Å and 6 Ge at 2.87 Å", "Ge": "4 Co at 2.49 Å, 4 Ni at 2.49 Å and 6 Zn at 2.87 Å"}, "lowest_mixture_of_other_formulas": [{"formula": "CoGe", "space_group": "Pnma", "share_of_atoms": 0.5, "formation_energy_eV_per_atom": -0.104, "structure_is_by_analogy": true}, {"formula": "NiZn", "space_group": "P4/mmm", "share_of_atoms": 0.5, "formation_energy_eV_per_atom": -0.254, "structure_is_from": "the Materials Project"}], "energy_above_that_mixture_meV_per_atom": 51}, "notes_on_the_results": {"notes": ["The formation energy is relative to ferromagnetic fcc Co (lower in r²SCAN than its usual form), ferromagnetic fcc Ni, hcp Zn and diamond Ge."]}, "run_times": {"relaxation_and_ground_state": ["The learned potential PET-OMat, first guess at the structure, which DFT may not use (4 atoms): 8 s on 4 vCPUs (AMD EPYC).", "r²SCAN single point, 10 runs: from 3 s (4 atoms, 6×6×6 k-mesh, spin-polarised) to 93 s (8 atoms, 864 k-points, spin-polarised) on 4 vCPUs, summing to 3.0 min.", "r²SCAN single point (16 atoms, 432 k-points, spin-polarised): 30 s on 16 vCPUs (Intel Xeon).", "r²SCAN relaxation (4 atoms, 9×9×9 k-mesh, spin-polarised, 4 steps): 6 s on 4 vCPUs (AMD EPYC).", "r²SCAN relaxation, 4 runs (spin-polarised): from 9 s (8 atoms, 864 k-points, 4 steps) to 53 s (16 atoms, 200 k-points, 5 steps) on 16 vCPUs, summing to 94 s.", "r²SCAN single point with band energies (4 atoms, 16×16×16 k-mesh, bands at 145 k-points, spin-polarised): 63 s on 4 vCPUs (Intel Xeon).", "Together these used 50 vCPU-minutes."]}}